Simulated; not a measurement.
{"formula": "SbAs3Te6", "space_group": "P2_1/m", "property": "point defect", "of": {"defect": "Te vacancy", "site": ["Te", "2e", 0.5699, 0.25, 0.8961]}, "method": {"name": "DD-RSH-CAM supercell at one k-point, with the atoms held where r²SCAN+rVV10 left them after a search in PBEsol, and corrected for its size", "program": "VASP 6.6.1, with our DFT code for the band gap and the permittivities, and pydefect 0.10.1 for the correction", "known_error": "Seven anion vacancies' levels were 0.2 eV from measured ones on average."}, "notes": ["The remaining notes are on the crystal's structure and ground state.", "Without spin–orbit coupling, a narrow gap in r²SCAN+rVV10 of a compound of Sb, Te, Hg or Tl can be too wide as well as too narrow."], "caution": "Some of these results are doubtful; see the notes after them.", "structure": {"cell": {"a": 12.136, "b": 4.08, "c": 13.205, "beta": 106.78}, "sites": [["Sb", "2e", 0.1647, 0.25, 0.4679], ["As", "2e", 0.363, 0.25, 0.9466], ["As", "2e", 0.583, 0.25, 0.6301], ["As", "2e", 0.9167, 0.25, 0.1557], ["Te", "2e", -0.0016, 0.25, 0.6368], ["Te", "2e", 0.1361, 0.25, 0.9863], ["Te", "2e", 0.2552, 0.25, 0.2878], ["Te", "2e", 0.5699, 0.25, 0.8961], ["Te", "2e", 0.612, 0.25, 0.4407], ["Te", "2e", 0.7276, 0.25, 0.214]], "relaxed_in": "r²SCAN+rVV10", "starting_structure": "a calculated one from the Alexandria database"}, "values": {"host_band_gap_eV": 0.55, "stable_charges": [2, 0], "further_charges_may_be_stable": true, "transition_levels": [{"charges": "+2/0", "above_valence_band_eV": 0.48, "below_conduction_band_eV": 0.07}]}, "ground_state": {"method": "r²SCAN+rVV10", "program": "our DFT code", "energy_above_hull_meV_per_atom": 31, "magnetic_order": "none"}, "notes_on_the_results": {"notes": ["Charges from +2 to 0 were calculated, in a supercell of 60 atoms whose images lie 12.1 Å apart. There, at one mean-value k-point, away from Γ, VASP relaxed nine defect structures with PBEsol, and then, with r²SCAN+rVV10, the best at each charge that the defect held. A relaxation stops, often at its first step in the second functional, once it is predicted to gain under 4 meV more in the first or 8 meV in the second, and that gain is counted. One that runs out of steps may have up to 50 meV left. The size correction (after Kumagai and Oba) uses a static permittivity taken as 21 to 113 by axis. In our DFT code's perturbation theory with r²SCAN a polar vibration is too near zero in frequency to fix the permittivity, and that vibration is taken as real and very soft. Of three sites it is on the one that is lowest at a charge of +2, by 0.03 and 0.03 eV in PBEsol. Its other charges were started only there, and on another site its levels may differ. Of the six sites that Te has, only three were calculated.", "VASP then ran DD-RSH-CAM on two of the defect's structures and on the perfect cell, with the atoms held. Those are the states that were stable in r²SCAN or might become so, and the hybrid hasn't tested any other charge. The valence-band top is the perfect cell's highest level, moved by r²SCAN's step from its k-point to the true top, and the gap of 0.5 eV is DD-RSH-CAM's by our DFT code. These values leave out spin–orbit coupling, which narrows the ground state's gap by 0.07 eV. DD-RSH-CAM's share of exact exchange falls from 100% at short range to 4% at long range, which is the inverse of the crystal's electronic permittivity, and is half way between at 0.4 Å.", "As the Fermi level rises through the gap, the defect's charge goes from +2 to 0. (+2/0) lies 0.48 eV above the valence-band top and 0.07 eV below the conduction-band bottom. It takes more than one electron at once, but there the charge +1 lies 0.06 eV higher by a hydrogen-like estimate, so near that a negative U isn't shown. No negative state was found to be stable in the gap.", "Counting from the valence-band top, the study from r²SCAN+rVV10's energies, in HSE06's gap of 0.7 eV, has (+2/0) at 0.47 eV. That puts (+2/0) 0.19 eV below HSE06's conduction-band bottom.", "At a charge of +2, its 3 nearest As (at first 2.78 to 2.86 Å away) move about 0.15 Å outwards. At a charge of 0, its 3 nearest As (at first 2.78 to 2.86 Å away) move by under 0.05 Å on average.", "No run was made at a negative charge, since the search stops where PBEsol shows no level of the defect's own for more electrons, so such a state isn't ruled out.", "The remaining notes are on the crystal's structure and ground state.", "The ground state's band edges weren't searched for again with spin–orbit coupling, so its gap with that may be too wide."]}, "run_times": {"this_property": ["Our DFT code, r²SCAN DFPT permittivity and Born charges with their ground state (20 atoms, 60 k-points, 144-point k-mesh for the density and further k-points of its own for the field's response): 5.3 min on 16 vCPUs (AMD EPYC).", "Our DFT code, RPA@r²SCAN dielectric matrix at one q-point with its ground state (20 atoms, 2 k-points, 2,611 empty bands, 100 eV screening cutoff): 2.8 min on 16 vCPUs (AMD EPYC).", "Our DFT code, DD-RSH-CAM single point (20 atoms, 30 k-points): 7.2 min on 32 vCPUs (AMD EPYC).", "Our DFT code, DD-RSH-CAM's screened stand-in single point with band energies (20 atoms, 30 k-points, bands at 8 k-points): 10 min on 32 vCPUs (AMD EPYC).", "Our DFT code, r²SCAN single point, 2 runs (20 atoms): 11 s (18 k-points) and 24 s (60 k-points) on 4 vCPUs.", "Our DFT code, r²SCAN single point with band energies, 5 runs (20 atoms): from 20 s (36 k-points, bands at 4 k-points) to 2.5 min (42 k-points, bands at 81 k-points) on 4 vCPUs, summing to 4.7 min.", "Our DFT code, HSE06 single point with band energies (20 atoms, 30 k-points, bands at 8 k-points): 8.1 min on 32 vCPUs (AMD EPYC).", "Our DFT code, r²SCAN DFPT Γ-point phonons, permittivity and Born charges with their ground state (20 atoms, 60 k-points, 144-point k-mesh for the density and further k-points of its own for the field's response): 5.2 min on 16 vCPUs (AMD EPYC).", "pydefect, finite-size charge corrections, 8 runs: 2 to 3 s each on 4 vCPUs (AMD EPYC), summing to 22 s.", "Its runs, timed or not, include those on the perfect crystal, and the semilocal search for the defect's structures."]}}